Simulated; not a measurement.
{"formula": "Mg4Se3S", "space_group": "Pmn2_1", "property": "point defect", "of": {"defect": "N on S's site"}, "method": {"name": "HSE06 supercell at one k-point, with the atoms held where r²SCAN+rVV10 left them after a search in PBEsol, and corrected for its size", "program": "VASP 6.6.1, with our DFT code for the band gap and the permittivities, and pydefect 0.10.1 for the correction", "known_error": "Only two deep acceptors' levels were checked, which were 0.06 and 0.13 eV deeper than measured."}, "notes": ["Charges from +3 to −1 were calculated, in a supercell of 48 atoms whose images lie 9.8 Å apart. There, at one mean-value k-point, away from Γ, VASP relaxed 15 defect structures with PBEsol, and then, with r²SCAN+rVV10, the best at each charge that the defect held. A relaxation stops, often at its first step in the second functional, once it is predicted to gain under 4 meV more in the first or 8 meV in the second, and that gain is counted. One that runs out of steps may have up to 50 meV left. The size correction (after Kumagai and Oba) uses a static permittivity of 6.4 to 7.0 by axis.", "Only the nearest neighbours are listed, so longer bonds may be left out.", "The remaining notes are on the crystal's structure and ground state.", "The gap in r²SCAN+rVV10 is typically 20 to 30% too narrow, by our tests."], "caution": "Some of these results are doubtful; see the notes after them.", "values": {"host_band_gap_eV": 3.86, "stable_charges": [0, -1], "transition_levels": [{"charges": "0/-1", "above_valence_band_eV": 0.74, "below_conduction_band_eV": 3.12}]}, "structure": {"cell": {"a": 8.323, "b": 7.207, "c": 6.699}, "sites": [["Mg", "2a", 0, 0.1541, 0], ["Mg", "2a", 0, 0.8302, 0.4823], ["Mg", "4b", 0.2429, 0.6712, 0.0006], ["Se", "2a", 0, 0.163, 0.6161], ["Se", "4b", 0.2492, 0.3322, 0.1167], ["S", "2a", 0, 0.8316, 0.1162]], "relaxed_in": "r²SCAN+rVV10", "starting_structure": "a calculated one from the Alexandria database"}, "ground_state": {"method": "r²SCAN+rVV10", "program": "our DFT code", "energy_above_hull_meV_per_atom": 29, "magnetic_order": "none"}, "notes_on_the_results": {"notes": ["VASP then ran HSE06 on two of the defect's structures and on the perfect cell, with the atoms held. Those are the states that were stable in r²SCAN or might become so, and the hybrid hasn't tested any other charge. The valence-band top is the perfect cell's highest level, moved by r²SCAN's step from its k-point to the true top, and the gap of 3.9 eV is HSE06's by our DFT code.", "As the Fermi level rises through the gap, the defect's charge goes from 0 to −1. (0/−1) lies 0.74 eV above the valence-band top and 3.12 eV below the conduction-band bottom. No positive state was found to be stable in the gap.", "Counting from the valence-band top, the study from r²SCAN+rVV10's energies, in the same gap, has (0/−1) at 0.80 eV.", "At a charge of −1, it has 4 Mg at 2.02 Å, where S had 4 Mg at 2.45 Å. At a charge of 0, with one unpaired electron and 73% of the atoms' spin on one N, it has 4 Mg at 2.09 to 2.14 Å, where S had 4 Mg at 2.45 Å.", "HSE06 often makes so wide a gap too narrow, by a few tenths of an eV or, in the widest, by over 2 eV, so levels may lie further from one edge or both than is given, and one just inside the true gap may be missed.", "The remaining notes are on the crystal's structure and ground state.", "Learned potentials relaxed some other structures of this formula and put them higher, and DFT didn't calculate them, so one may still be lower."]}, "run_times": {"this_property": ["Our DFT code, r²SCAN single point, 2 runs (16 atoms): 16 s (24 k-points) and 39 s (96 k-points) on 4 vCPUs (AMD EPYC).", "Our DFT code, r²SCAN single point with band energies (16 atoms, 24 k-points, bands at 72 k-points): 21 s on 16 vCPUs (AMD EPYC).", "Our DFT code, r²SCAN single point with band energies, 3 runs (16 atoms): from 16 s (24 k-points, bands at 5 k-points) to 25 s (54 k-points, bands at 4 k-points) on 4 vCPUs (AMD EPYC), summing to 60 s.", "Our DFT code, HSE06 single point (16 atoms, 3×3×3 k-mesh): 69 s on 16 vCPUs (AMD EPYC).", "Our DFT code, r²SCAN DFPT Γ-point phonons, permittivity and Born charges with their ground state (16 atoms, 24 k-points, further k-points of its own for the field's response): 83 s on 16 vCPUs (AMD EPYC).", "pydefect, finite-size charge corrections, 18 runs: 2 to 5 s each on 4 vCPUs, summing to 50 s.", "Its runs, timed or not, include those on the perfect crystal, and the semilocal search for the defect's structures."]}}